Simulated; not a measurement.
{"formula": "SrAlH5", "space_group": "Pbcm", "property": "effective masses", "method": {"name": "r²SCAN without spin–orbit coupling or phonons, as the bare bands' conductivity masses, averaged over each edge's carriers at 300 K", "program": "The DFT code and BoltzTraP2 26.3.1", "known_error": "In our tests against HSE06 with spin–orbit coupling, r²SCAN's mean masses were 8% off for the electrons of 12 semiconductors and 13% off for the holes of nine, which were mostly too light."}, "notes": ["A carrier's mass is the harmonic mean over directions.", "The distance to the next band is the least at one k-point, among the states within 0.1 eV of the edge.", "Coordinates of k are in the reciprocal axes of the conventional cell.", "The remaining notes are on the crystal's structure and ground state.", "A real form can lie above another if it is made at high pressure or temperature. DFT can also misrank two forms, as r²SCAN puts rutile above anatase, and hcp Co above bcc.", "The gap in r²SCAN is typically 20 to 30% too narrow, by our tests."], "structure": {"cell": {"a": 4.633, "b": 12.482, "c": 5.023}, "sites": [["Sr", "4d", 0.2227, 0.0966, 0.25], ["Al", "4d", 0.2212, 0.8358, 0.25], ["H", "4c", 0.9527, 0.25, 0], ["H", "4d", 0.0993, 0.4077, 0.25], ["H", "4d", 0.4871, 0.2617, 0.25], ["H", "8e", 0.3185, 0.5785, 0.5022]], "relaxed_in": "r²SCAN", "starting_structure": "a measured one, of the deuterated compound, from the Crystallography Open Database"}, "values": {"electron_mass_mₑ": 0.63, "electron_masses_by_direction_mₑ": {"along b": 0.32, "along a": 1.0, "along c": 1.5}, "electron_density_of_states_mass_mₑ": 0.84, "effective_density_of_conduction_states_at_300_K_per_cm3": 1.9e+19, "conduction_bottom_at": "zone-boundary point k = (0.5, 0, 0)", "distance_to_the_next_conduction_band_eV": 0.52, "hole_mass_mₑ": 0.65, "hole_masses_by_direction_mₑ": {"along c": 0.47, "along b": 0.57, "along a": 1.3}, "hole_density_of_states_mass_mₑ": 0.68, "effective_density_of_valence_states_at_300_K_per_cm3": 1.4e+19, "valence_top_at": "Γ", "distance_to_the_next_valence_band_eV": 0.55}, "ground_state": {"method": "r²SCAN", "program": "dft", "energy_above_hull_meV_per_atom": 8, "magnetic_order": "none"}, "notes_on_the_results": {"notes": ["The remaining notes are on the crystal's structure and ground state.", "The crystal lies 8 meV per atom above another structure of this formula, one from the Materials Project in space group P2_12_12_1."]}, "run_times": {"this_property": ["r²SCAN single point with band energies, 6 runs (28 atoms, 32 k-points): from 8 s (bands at 123 k-points) to 14 s (bands at 320 k-points) on 16 vCPUs (AMD EPYC), summing to 61 s.", "BoltzTraP2, band interpolation and Boltzmann transport (28 atoms, 5 bands, 645 irreducible k-points): 19 s on 4 vCPUs (Intel Xeon).", "Together these used 18 vCPU-minutes."]}}